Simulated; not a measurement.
{"formula": "AgSnP14", "space_group": "Pnma", "property": "band gap", "method": {"name": "HSE06, without phonons or spin–orbit coupling", "program": "dft", "known_error": "In our tests HSE06 closed several narrow gaps, of up to 0.3 eV, and an optical one of 0.75 eV. A zero can also be false where the real crystal has a lower symmetry."}, "values": {"band_gap_eV": 0.0, "band_gap_with_spin_orbit_eV": null}, "structure": {"cell": {"a": 13.189, "b": 9.788, "c": 10.883}, "sites": [["Ag", "4c", 0.1789, 0.25, -0.0018], ["Sn", "4c", 0.3407, 0.25, 0.3811], ["P", "4c", 0.0365, 0.25, 0.162], ["P", "4c", 0.0818, 0.25, 0.5975], ["P", "4c", 0.3294, 0.25, 0.1398], ["P", "4c", 0.4459, 0.25, 0.7787], ["P", "8d", 0.0256, 0.5766, 0.1539], ["P", "8d", 0.0654, 0.0817, 0.2902], ["P", "8d", 0.0734, 0.5803, 0.5827], ["P", "8d", 0.1401, 0.0538, 0.8577], ["P", "8d", 0.1755, 0.0772, 0.6619]], "relaxed_in": "r²SCAN", "starting_structure": "a guess, made by putting other elements into another crystal's structure, and relaxing or resizing it with learned potentials"}, "ground_state": {"method": "r²SCAN", "program": "dft", "energy_above_hull_meV_per_atom": 19, "band_gap_eV": 0.0, "band_gap_with_spin_orbit_eV": 0.0, "magnetic_order": "none"}, "notes_on_the_results": {"notes": ["HSE06 with spin–orbit coupling wasn't run, since it would probably need more memory than a run is given here.", "The remaining notes are on the crystal's structure and ground state.", "The ground state's Fermi level lies about 0.3 eV below a gap of about 1.3 eV, with 4 holes between them for every 64 atoms."]}, "run_times": {"this_property": ["HSE06 single point with band energies (64 atoms, 4 k-points, bands at 8 k-points): 77 s on 32 vCPUs (AMD EPYC)."]}}